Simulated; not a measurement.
{"formula": "Zr2Pt3CuSi4", "space_group": "P-4m2", "property": "optical response and colour of a metal", "method": {"name": "r²SCAN", "program": "dft", "known_error": "In our tests on 21 metals, its reflectance near 633 nm missed the measured one by 4 percentage points in the median, but by 19 to 28 in copper, TiN and AuAl₂, and in an earlier test by 38 in VN."}, "notes": ["The spectrum is that of independent particles, without local fields or spin–orbit coupling. The free electrons' damping isn't calculated, but taken as 0.1 eV. The transitions between bands are smeared by 0.1 eV, and their lifetimes, which would smooth peaks and dips, are left out.", "A reflectance is a flat surface's at normal incidence, and the colour is that of its mirror reflection in daylight. They and ε are means over polarisations. The film is free-standing and has that mean ε, and the sunlight is AM1.5G. The sphere is far smaller than the wavelength, and a value for a range is a mean over photon energy.", "The lowest plasmon is taken as the first energy at which ε₁ rises through zero with an ε₂ under 2, or under 5 if that zero is sharp. The strongest peak of energy loss can lie far higher. Over 8 eV ε₁ often grazes zero, so the plasmon can be many eV wide, and another zero could have counted. Its energy hasn't been tested against measurement."], "values": {"unscreened_plasma_energy_of_free_electrons_eV": 3.25, "least_unscreened_plasma_energy_over_polarisations_eV": 1.97, "polarisation_of_plasmon_and_onset": "across c", "lowest_plasmon_eV": 19.8, "interband_onset_eV": null, "reflectance_percent": {"450 nm": 46, "550 nm": 48, "633 nm": 49, "650 nm": 49}, "permittivity_at_633_nm": {"ε1": 6.9, "ε2": 19}, "interband_ε2": {"0.5 eV": 27, "0.75 eV": 37, "1 eV": 29, "1.25 eV": 24, "1.5 eV": 19, "2 eV": 19, "3 eV": 16, "5 eV": 8.9}, "colour_CIELAB": {"L*": 75, "a*": 0, "b*": 1, "C*": 1}, "sunlight_absorbed_by_an_opaque_piece_percent": 49, "daylight_through_a_10_nm_film_percent": 24, "width_of_hyperbolic_range_eV": 0.0, "absorption_of_a_small_sphere_in_water_um2_per_um3": {"400 to 700 nm": 12, "700 to 1350 nm": 5.6}, "mean_interband_ε2_from_800_to_2500_nm": 28}, "structure": {"cell": {"a": 3.851, "c": 10.625}, "sites": [["Zr", "2g", 0, 0.5, 0.2255], ["Pt", "1a", 0, 0, 0], ["Pt", "2g", 0, 0.5, 0.6396], ["Cu", "1b", 0.5, 0.5, 0], ["Si", "1c", 0.5, 0.5, 0.5], ["Si", "1d", 0, 0, 0.5], ["Si", "2g", 0, 0.5, 0.8623]], "relaxed_in": "r²SCAN", "starting_structure": "a calculated one from the Alexandria database"}, "ground_state": {"method": "r²SCAN", "program": "dft", "energy_above_hull_meV_per_atom": 9, "magnetic_order": "none"}, "notes_on_the_results": {"notes": ["The free electrons' plasma energy is 3.25 eV (3.7 across c and 2.0 along c). The plasmon is given for light polarised across c, where the crystal conducts best. That polarisation's ε₁ first rises through zero at 0.90 eV, but with an ε₂ of 25 that is too damped to count as a plasmon. The lowest zero that is sharp, or has little loss, is the plasmon at 19.80 eV.", "For light polarised across c, the ε₂ of the transitions between bands is already over 1 at 0.3 eV, the lowest energy that is looked at, so no onset is given. A clear window, in which it stays under 1 just above the plasmon, is looked for only where the plasmon lies under 5 eV.", "At 633 nm, depending on the polarisation, it reflects 48% across c and 50% along c, a contrast of 2 points.", "The absorption of a small sphere of it in water has no strong, clear peak between 0.5 and 5 eV, but rises to 48 μm² per μm³ by 5 eV. The sphere's plasmon needs ε₁ near −3.5 and a small ε₂.", "From 3.97 eV to 4.92 eV, ε₁ is negative for one polarisation and positive for another, and that is the widest of several such stretches. But to count as hyperbolic it has to be larger in size than ε₂ in both, and no such range is 0.05 eV wide. Within that stretch it comes nearest at 4.24 eV, where ε is −1.1 + 11i across c and 1.3 + 9.4i along c."]}, "run_times": {"this_property": ["r²SCAN single point with independent-particle optics (10 atoms, 384 k-points, 192-point k-mesh for the optics, 131 bands, k·p interpolation between the k-points): 82 s on 4 vCPUs (AMD EPYC)."]}}